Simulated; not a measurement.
{"formula": "C7H8CuIN2O", "space_group": "P-1", "property": "Bader charges", "method": {"name": "r²SCAN+rVV10, with Bader's analysis of the density", "program": "our DFT code", "known_error": "In our tests on over 100 crystals, our DFT code's and VASP's mean charges of an element differed by 0.01 e in the median, and by about 0.3 e at most, in perchlorates, where our DFT code's match a calculation with all the electrons."}, "notes": ["Sites are numbered by element in the order of the structure's list, and are given only where an element's atoms differ by 0.05 e or more.", "A Bader charge is not an oxidation state: in a salt it's usually smaller, and in an alloy it also counts how the atoms share the space.", "Our own script averages the atoms' charges, and gives any maximum of the density on a bond between two like atoms of a non-metal or metalloid to those atoms.", "The values leave out spin–orbit coupling.", "The remaining notes are on the crystal's structure and ground state.", "r²SCAN binds monovalent Cu in halides too weakly against divalent Cu and the metal, by 0.3 to 0.5 eV for each Cu atom in our tests against measurement. So it makes the real CuCl, CuBr and CuI unstable, and halides with less Cu too stable.", "r²SCAN+rVV10 puts Cu's and Ag's filled d levels too high, so such a compound's gap is typically 0.6 to 1.1 eV too narrow, and can close."], "values": {"mean_charges_e": {"N": -1.01, "H": 0.14, "Cu": 0.59, "C": 0.23, "O": -0.76, "I": -0.53}, "charges_of_unlike_sites_e": {"N1": -0.71, "N2": -1.32, "H1": 0.07, "H2": 0.1, "H3": 0.04, "H4": 0.06, "H5": 0.08, "H6": 0.08, "H7": 0.58, "H8": 0.08, "C1": 0.65, "C2": -0.03, "C3": 0.0, "C4": 0.53, "C5": -0.04, "C6": -0.01, "C7": 0.51}, "mean_basin_volumes_Å3": {"N": 12.4, "H": 5.6, "Cu": 13.8, "C": 9.7, "O": 15.9, "I": 45.5}}, "structure": {"cell": {"a": 7.392, "b": 7.89, "c": 8.77, "alpha": 111.71, "beta": 99.87, "gamma": 107.61}, "sites": [["N", "2i", 0.1653, 0.133, 0.4091], ["N", "2i", 0.2528, 0.6338, 0.706], ["H", "2i", 0.0388, 0.7447, 0.1802], ["H", "2i", 0.104, 0.6895, 0.52], ["H", "2i", 0.205, 0.2725, 0.9099], ["H", "2i", 0.1276, 0.2538, 0.6997], ["H", "2i", 0.1907, 0.0747, 0.0474], ["H", "2i", 0.3607, 0.881, 0.1373], ["H", "2i", 0.3907, 0.1286, 0.5404], ["H", "2i", 0.396, 0.6018, 0.9113], ["Cu", "2i", 0.3073, 0.4264, 0.5296], ["C", "2i", 0.0034, 0.9829, 0.7138], ["C", "2i", 0.0784, 0.2034, 0.7922], ["C", "2i", 0.1209, 0.8868, 0.7748], ["C", "2i", 0.1529, 0.7315, 0.6574], ["C", "2i", 0.2031, 0.9479, 0.9514], ["C", "2i", 0.2991, 0.842, 0.0017], ["C", "2i", 0.3191, 0.6858, 0.8763], ["O", "2i", 0.2599, 0.0246, 0.4586], ["I", "2i", 0.3392, 0.5466, 0.2857]], "relaxed_in": "r²SCAN+rVV10", "starting_structure": "a measured one from the Crystallography Open Database"}, "ground_state": {"method": "r²SCAN+rVV10", "program": "our DFT code", "energy_above_hull_meV_per_atom": 277, "magnetic_order": "none"}, "run_times": {"this_property": ["Our DFT code, r²SCAN+rVV10 single point with Bader charges (40 atoms, 96 k-points): 37 s on 16 vCPUs (AMD EPYC)."]}}